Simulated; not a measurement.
{"formula": "HgTe", "space_group": "F-43m", "property": "dilute substitutional solute", "of": {"solute": "Ag"}, "method": {"name": "r²SCAN+rVV10 supercell, relaxed in a fixed cell and corrected for its strain", "program": "dft", "known_error": "In pure non-magnetic metals, plain r²SCAN missed 22 measured heats of solution by 0.13 eV on average and up to 0.5, 32 changes of volume by 0.6 Å³ and up to 3.8, with transition metals' the worst, and 18 bindings with a vacancy by 0.07 eV and up to 0.2, and all three heats at saturation were 0.3 to 0.7 eV too high; no compound was checked."}, "notes": ["One atom of Ag took the place of one of Hg or Te in a supercell of 54 atoms that repeats every 13.8 Å, and the atoms were relaxed in the fixed cell. Each of two unlike sites was calculated.", "No site between the atoms was calculated. Each relaxation kept its starting symmetry, so a lower form with less would have been missed. Zero-point motion and the entropy of vibrations are left out.", "The values leave out spin–orbit coupling."], "caution": "Some of these results are doubtful; see the notes after them.", "values": {"replaces": "Hg", "heat_of_solution_from_its_element_eV": 0.14, "chemical_potential_of_the_replaced_atom_for_that_heat_from_its_element_eV": -0.32, "heat_of_solution_at_saturation_eV": 0.26, "change_of_volume_Å3_per_solute_atom": -11.3}, "structure": {"cell": {"a": 6.526}, "sites": [["Hg", "4a", 0, 0, 0], ["Te", "4c", 0.25, 0.25, 0.25]], "relaxed_in": "r²SCAN+rVV10", "starting_structure": "a measured one from the Crystallography Open Database"}, "ground_state": {"method": "r²SCAN+rVV10", "program": "dft", "energy_above_hull_meV_per_atom": 0, "magnetic_order": "none"}, "notes_on_the_results": {"notes": ["Its heat of solution on Hg is 0.14 eV, counted from fcc Ag (space group Fm-3m). That is for the growth of the host that favours the solute most, with a chemical potential, counted from the element at 0 K, of −0.32 eV for Hg, in equilibrium with elemental Te. It would be 2.17 eV on Te, in the growth that favours each. At saturation the heat on Hg is 0.26 eV, with chemical potentials, counted from the elements at 0 K, of −0.12 eV for Ag and −0.32 eV for Hg, in equilibrium with elemental Te and solid Ag₂Te from the Materials Project. The higher that is, the less dissolves.", "Relaxing moves the nearest atoms: 4 Te by 0.07 Å inwards on average. By the cell's stress and the host's bulk modulus, each atom of Ag would shrink the crystal by 11.3 Å³, or 32% of a mean atom's volume. The Ag has next to no moment.", "Only the neutral solute was calculated. The host's bands only touch or overlap slightly, so the real crystal may have a gap, and a charged solute may then cost less.", "The remaining notes are on the crystal's structure and ground state.", "The ground state's bands, in r²SCAN+rVV10, touch or overlap only slightly, and that functional can close a real gap."]}, "run_times": {"this_property": ["Choice of a supercell: 4 s on 16 vCPUs (AMD EPYC).", "r²SCAN+rVV10 single point, 3 runs (2 atoms, 15×15×15 k-mesh): 7 to 9 s each on 4 vCPUs (AMD EPYC), summing to 23 s.", "r²SCAN+rVV10 single point, 4 runs (54 atoms): from 43 s (2×2×2 k-mesh, spin-polarised) to 1.8 min (5×5×5 k-mesh) on 16 vCPUs (AMD EPYC), summing to 4.9 min.", "r²SCAN+rVV10 relaxation in a fixed cell, 4 runs (54 atoms, 2×2×2 k-mesh): from 26 s (3 steps) to 36 s (4 steps) on 16 vCPUs (AMD EPYC), summing to 1.9 min.", "Together these used 1.9 vCPU-hours.", "Its runs, timed or not, include those on the perfect crystal, but not any shared ones behind its elements' energies and its competing phases."]}}